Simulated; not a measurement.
{"formula": "PbCu(HF2)F4", "space_group": "P-1", "property": "refractive index and optical absorption", "method": {"name": "r²SCAN by independent particles, moved to HSE06's gap, without excitons, local fields, phonons or spin–orbit coupling", "program": "dft", "known_error": "In our tests on 54 crystals with direct gaps over 1.2 eV, it missed the refractive index measured below the gap by 3% on average, while Abbe numbers were about a quarter too high, and absorption near the edge was often only half the measured."}, "notes": ["If p, d or f levels of Pb form a band edge, spin–orbit coupling mixes them, which can brighten a weak or forbidden transition, though not one that parity forbids, and can shrink the spread between polarisations.", "The onsets share the error of HSE06's gap. In our tests on 80 compounds of Cu or Ag, HSE06 missed the measured gap by 0.35 eV on average, and was usually too narrow.", "In our tests on five halides of Tl or Pb, HSE06's gap with the coupling was 0.4 to 1.0 eV narrower than the measured one.", "Coordinates of k are in the reciprocal axes of the conventional cell.", "The remaining notes are on the crystal's structure and ground state.", "r²SCAN puts Cu's and Ag's filled d levels too high, so such a compound's gap is typically 1 to 2 eV too narrow, and can close."], "values": {"refractive_index_at_long_wavelengths": 1.84, "electronic_permittivity": 3.39, "refractive_index_at_589_nm": 2.05, "refractive_index_at_589_nm_by_polarisation": {"at 40° from a": 1.62, "at 44° from b": 1.97, "at 34° from c": 2.47}, "birefringence_at_long_wavelengths": 0.482, "birefringence_at_589_nm": 0.854, "abbe_number": null, "onset_of_direct_absorption_at_1_per_μm_eV": 2.39, "onset_above_band_gap_eV": 0.0, "onset_of_direct_absorption_at_10_per_μm_eV": 2.47, "direct_absorption_at_589_nm_per_μm": 0, "efficiency_of_an_ideal_solar_cell_0.5_μm_thick_by_direct_absorption_percent": 14.6}, "structure": {"cell": {"a": 4.403, "b": 4.941, "c": 5.714, "alpha": 96.33, "beta": 112.88, "gamma": 89.82}, "sites": [["Pb", "1a", 0, 0, 0], ["Cu", "1g", 0, 0.5, 0.5], ["H", "1e", 0.5, 0.5, 0], ["F", "2i", 0.1184, 0.619, 0.2674], ["F", "2i", 0.195, 0.1959, 0.4675], ["F", "2i", 0.4563, 0.7089, 0.9259]], "relaxed_in": "r²SCAN", "starting_structure": "a calculated one from the Alexandria database"}, "ground_state": {"method": "r²SCAN", "program": "dft", "energy_above_hull_meV_per_atom": 71, "magnetic_order": "none"}, "notes_on_the_results": {"notes": ["Every transition is moved up by 1.14 eV, which makes the least direct gap 2.39 eV, as in HSE06. That is also its band gap.", "The transition across r²SCAN's least direct gap, at a point near k = (0.49, 0.42, −0.05), is weak: its Kane energy 2|p|²/m is 0.28 eV, as a mean over polarisations. No transition at that point up to 3.0 eV higher has a mean Kane energy of 1 eV. But absorption is strong just above that gap, so the transition across the least direct gap doesn't describe the edge.", "Some polarisation reaches 1 per μm at 2.39 eV, and at 2.63 eV all of them do, a spread of 0.24 eV. The first polarisation lies at 16° from c and the last nearly perpendicular to the bc plane, 86° apart.", "Up to 9 eV, the mean ε₂, smoothed by 0.1 eV, has peaks of 3.0 at 2.8 eV, 2.0 at 4.5 eV, 3.1 at 6.1 eV and 3.0 at 8.8 eV.", "The mean index rises by 0.2745 from 656 to 486 nm, for an Abbe number of 3.8, which doesn't count, since the crystal absorbs at or near those wavelengths.", "Sunlight (AM1.5G) offers 7.7 mA/cm² above the band gap of 2.39 eV, of which a film 500 nm thick on a mirror, with no reflection at its front, absorbs 7.6. With only the radiative loss of a perfect absorber with that gap, a film's efficiency would be 14.6%."]}, "run_times": {"this_property": ["HSE06 single point with band energies (9 atoms, 160 k-points, bands at 7 k-points): 16 s on 16 vCPUs (Intel Xeon).", "r²SCAN single point with independent-particle optics (9 atoms, 160 k-points, 64 bands, k·p interpolation between the k-points): 44 s on 4 vCPUs (Intel Xeon).", "r²SCAN single point with independent-particle optics (9 atoms, 160 k-points, 1 k-point for the optics, 13 empty bands): 22 s on 4 vCPUs (Intel Xeon).", "Together these used 8.7 vCPU-minutes."]}}